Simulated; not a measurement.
{"formula": "Cu2SiO3", "space_group": "Imm2", "property": "relaxed structure and formation energy", "method": {"name": "r²SCAN", "program": "dft", "known_error": "On oxides and halides in our tests, it missed measured formation enthalpies by 0.07 eV per atom and volumes by 1% on average. Its competing phases and elements may have used any of our builds. Put on one zero, their energies agreed within 0.13 meV per atom in nine of ten, but about one magnetic run in fifty ended in another state."}, "notes": ["The hull is built from a list of measured and predicted phases of these elements, in the same method. Most of those were relaxed by a learned potential and then loosely by DFT, which in a few left the potential's cell as it was.", "In our tests the cohesive energies of 22 transition metals missed by 0.4 eV per atom on average, and a compound carries its elements' errors in proportion.", "A label such as O1 counts that element's sites, in the structure's order.", "The formation energy is relative to fcc Cu, diamond Si and O₂ molecules.", "Our list of phases has no other structure of this formula, so none was compared.", "r²SCAN binds monovalent Cu in oxides too weakly against divalent Cu and the metal, by about 0.1 eV for each Cu atom in our test against measurement. So it makes Cu₂O unstable against CuO and Cu, though the real one is stable.", "r²SCAN puts Cu's and Ag's filled d levels too high, so such a compound's gap is typically 0.8 to 1.5 eV too narrow, and can close."], "caution": "Some of these results are doubtful; see the notes after them.", "values": {"formation_energy_eV_per_atom": -1.536, "energy_above_hull_meV_per_atom": 231, "cohesive_energy_eV_per_atom": 5.03, "band_gap_eV": 0.94, "gap_is_direct": false, "least_direct_gap_eV": 1.09, "density_g_per_cm3": 5.08, "volume_Å3_per_atom": 11.06, "magnetic_order": "none", "dimensions_of_bonding": 3, "is_polar": true, "nearest_neighbours_Å": {"Si–O": 1.62, "Cu–O": 1.95}, "neighbours": {"Cu": "4 O (1 at 1.95, 2 at 2.07 and 1 at 2.80 Å) and 6 Cu (4 at 2.68 and 2 at 2.83 Å) [4 more O at 3.36 to 3.44 Å]", "Si": "4 O (2 at 1.62 and 2 at 1.67 Å) [SiO₄ tetrahedron, angles 107 to 116°]", "O1": "2 Si at 1.67 Å (116° apart) and 2 Cu at 2.80 Å", "O2": "1 Si at 1.62 Å and 3 Cu (1 at 1.95 and 2 at 2.07 Å)"}, "shortest_distances_of_other_pairs_Å": {"Si–Si": 2.83, "Cu–Si": 2.98}, "lowest_mixture_of_other_formulas": [{"formula": "SiO2", "space_group": "P3_221", "share_of_atoms": 0.5, "formation_energy_eV_per_atom": -3.021, "structure_is_from": "the Materials Project"}, {"formula": "CuO", "space_group": "C2/c", "share_of_atoms": 0.333, "formation_energy_eV_per_atom": -0.771, "structure_is_from": "the Materials Project"}, {"formula": "Cu", "share_of_atoms": 0.167}], "energy_above_that_mixture_meV_per_atom": 231}, "structure": {"cell": {"a": 2.834, "b": 10.689, "c": 4.382}, "sites": [["Cu", "4d", 0, 0.278, 0], ["Si", "2a", 0, 0, 0.0418], ["O", "2b", 0, 0.5, 0.341], ["O", "4d", 0, 0.1264, 0.2458]], "relaxed_in": "r²SCAN", "before_relaxation": {"source": "a guess, made by putting other elements into a known structure and scaling its cell", "space_group": "Imm2", "cell": {"a": 3.223, "b": 9.558, "c": 4.535}, "sites": [["Cu", "4d", 0, 0.3333, 0], ["Si", "2a", 0, 0, 0.0307], ["O", "2b", 0, 0.5, 0.2591], ["O", "4d", 0, 0.1678, 0.256]]}}, "notes_on_the_results": {"notes": ["DFT reaches this structure both by itself and after a learned potential has taken the relaxation's first steps. Its relaxation looked for no distortion of lower symmetry, except any that an order of spins or orbitals brings. A separate calculation of its harmonic phonons, in the same method, gave an imaginary mode. That may mean that the crystal would distort at 0 K. These values are for the structure as given.", "The crystal's relaxation moved far from the starting structure.", "Through its 4 O, Cu shares corners with 7 Cu (Cu–O–Cu 83 to 116°) and 5 Si. Through its 4 O, Si shares corners with 10 Cu and 2 Si (Si–O–Si 116°).", "No lower state came from starting with parallel or opposed spins.", "The band gap is indirect, from the zone-boundary point k = (0, 1, 0) to Γ. The least direct gap lies at Γ. Here k is in the reciprocal axes of the conventional cell."]}, "run_times": {"relaxation_and_ground_state": ["The learned potential PET-MAD, first guess at the structure, which DFT may not use (6 atoms): 13 s on 4 vCPUs (AMD EPYC).", "r²SCAN single point, 7 runs (6 atoms): from 4 s (200 k-points, light settings) to 8 s (588 k-points) on 4 vCPUs (AMD EPYC), summing to 45 s.", "r²SCAN relaxation, 3 runs (6 atoms): from 7 s (320 k-points, 5 steps) to 11 s (192 k-points, 9 steps) on 4 vCPUs (AMD EPYC), summing to 25 s.", "r²SCAN single point with band energies, 2 runs (6 atoms, 432 k-points): 10 s (bands at 8 k-points) and 20 s (bands at 307 k-points) on 4 vCPUs (AMD EPYC).", "Together these used 7.5 vCPU-minutes."]}}